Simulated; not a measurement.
{"site": "a vacancy of O", "place": "0.9 Å into the Si₀.₅Ge₀.₅ from interface 1, strained Si₀.₅Ge₀.₅(001) under SiO₂", "stack": "SiO₂ on strained Si₀.₅Ge₀.₅(001)", "model": "The clean cell has 208 atoms and is 10.9 × 10.9 Å in the plane. It repeats 18 Å of Si₀.₅Ge₀.₅ and 12 Å of amorphous SiO₂, with no vacuum. In the plane the Si₀.₅Ge₀.₅ has r²SCAN's lattice constant of Si (a = 5.444 Å). The alloy is ordered, but its atoms that bond to the film's anions are all Si, and so are those that bear H. Its band edges are those of a 16-atom cell, which in r²SCAN lay within 0.06 eV (about 10% of the gap) of the mean of six random 64-atom ones. The film is one small, fully bonded network of about 2.2 g/cm³, which stands in for the glass. The channel's atoms with one, two and three bonds to O number 2, 5 and 2 at interface 1, and 2, 5 and 0 at interface 2. The cell has the bonds of a model of SiO₂ on Si(001). That is one of 48 networks that were annealed by switching bonds under a model of springs, with six H atoms on chosen sorts of site. The learned potential PET-MAD relaxed the lowest, and r²SCAN chose among eight for a low energy, a clean gap, a small field in the channel and a usual density. The cell was aged until 47 anneals and pushes with PET-MAD proposed nothing that r²SCAN put 0.01 eV lower. r²SCAN then relaxed its atoms and its period. A real interface has many local structures, and this is only one. The disorder of so small a cell leaves a built-in field of about 0.5 V/nm in the film, in HSE06, which shifts its levels with depth.", "method": "Plane-wave PAW DFT in our DFT code, with waves that fade out about a cutoff of 510 eV and end at 561, the one k-point (¼, ¼, ¼) and 0.01 eV of Gaussian smearing. A model of springs sketched routes for this step, with its possible partners and the sides from which they meet. PET-MAD and another learned potential followed those, and proposed 4 routes. The meta-GGA r²SCAN took a single point at each one's top, and relaxed the ends of each, with all atoms free in a fixed lattice. It ran a climbing-image nudged elastic band of five inner images on 2 of them, and the one with about the lowest top is given, with a preference for the named bonds and for low ends. The screened hybrid HSE06 then relaxed that route's ends and band again. The values in the double range-separated hybrid HISS are single points on HSE06's structures. The values in r²SCAN+rVV10 and the GGA RPBE are single points on r²SCAN's structures. The periodic images of each stage's fitted dipole are removed by this study's own model of layered dielectrics. Every functional's start, top and end were solved with a search for lower electronic states. This is one step at one site of one model, and another mechanism can be lower. The energies have no vibrations, tunnelling or temperature.", "known_errors": "Against 10 measured activation energies of H₂'s reaction with dangling bonds and of the H's loss, with zero-point terms, HSE06 was 0.35 eV off on average (16% of their size). That missed our marks, but beat predicting no change between like cases. The others' mean misses were: HISS 0.36 eV (17%), r²SCAN 0.39 eV (18%). At the Si and Ge of a channel, its barriers counted from H₂ in the gas were on average 0.33 eV too low (21%), and its energies to free an H atom 0.48 eV too high (18%). Some of the measured barriers count from H₂ dissolved in the oxide, which could move that first error by 0.1 eV (6%) either way. Those are all in Si, SiGe, SiC or SiO₂, and no other material's, passivant's or step's energy was checked. In 162 cases drawn at random, a wider search from another seed found a top over 0.1 eV lower in r²SCAN for 11, by up to 1.05 eV (65% of its barrier). In 124 cases, VASP's r²SCAN barrier on the same structures differed by 0.01 eV on average (0.9%). A site alone was relaxed once from the clean stack's structure, with no search for lower forms. ", "notes": ["The path was begun for the named step, so a more direct one between these ends can be much lower.", "In HSE06 and r²SCAN the step between the relaxed ends differs from its name, as Si98–Si99 is parted at both ends and Si98–N209 is bonded at both ends."], "conventions": "The reaction energy is the end's less the start's. Each is this route's own local minimum, with the reactants or the products side by side, and their lowest form can lie well under it. Atoms keep their numbers in the clean stack, but for added ones and the site's own H, which follow those, and z runs across the layers. Each near atom is given in one periodic image, so a bond may cross the cell's edge. An IAO charge is an atom's charge in our DFT code's intrinsic atomic orbitals.", "bonds_in_HSE06": {"broken": ["N209–H212"], "formed": ["Si99–H212"]}, "barrier_eV": {"HSE06": 0.45, "HISS": 0.4, "r²SCAN": 0.42, "r²SCAN+rVV10": 0.43, "RPBE": 0.63}, "reverse_barrier_eV": {"HSE06": 0.82, "HISS": 0.98, "r²SCAN": 0.86, "r²SCAN+rVV10": 0.85, "RPBE": 0.73}, "reaction_energy_eV": {"HSE06": -0.38, "HISS": -0.58, "r²SCAN": -0.44, "r²SCAN+rVV10": -0.42, "RPBE": -0.11}, "eV over the neutral site alone and NH₃ in the gas": {"start": {"HSE06": -0.14, "HISS": -0.17, "r²SCAN": -0.32, "r²SCAN+rVV10": -0.58, "RPBE": 0.44}, "top": {"HSE06": 0.31, "HISS": 0.22, "r²SCAN": 0.1, "r²SCAN+rVV10": -0.15, "RPBE": 1.07}, "end": {"HSE06": -0.51, "HISS": -0.76, "r²SCAN": -0.76, "r²SCAN+rVV10": -1.0, "RPBE": 0.34}}, "agreement_of_the_functionals": {"spread_of_the_barrier": "0.23 eV, or 51% of HSE06's barrier", "all_give_the_reaction_energy_one_sign": true}, "paths": {"HSE06": {"distance_along_it_angstrom": [0.0, 0.82, 1.79, 2.54, 3.35, 4.06, 4.25], "uncorrected_energy_eV": [0.0, 0.08, 0.29, 0.44, -0.29, -0.39, -0.4], "lengths_angstrom": {"Si98–Si99": [2.71, 2.98, 3.43, 3.65, 3.83, 3.78, 3.76], "Si98–N209": [1.93, 1.9, 1.87, 1.79, 1.7, 1.71, 1.71], "Si99–H212": [2.61, 2.49, 2.17, 1.79, 1.47, 1.48, 1.48], "N209–H212": [1.02, 1.01, 1.03, 1.25, 2.14, 2.31, 2.33]}}, "r²SCAN": {"distance_along_it_angstrom": [0.0, 0.85, 1.74, 2.55, 3.2, 3.88, 4.42], "uncorrected_energy_eV": [0.0, 0.09, 0.3, 0.41, -0.21, -0.43, -0.46], "lengths_angstrom": {"Si98–Si99": [2.7, 2.97, 3.4, 3.65, 3.78, 3.81, 3.74], "Si98–N209": [1.95, 1.91, 1.88, 1.8, 1.7, 1.71, 1.71], "Si99–H212": [2.64, 2.51, 2.21, 1.81, 1.47, 1.47, 1.48], "N209–H212": [1.02, 1.02, 1.03, 1.23, 1.96, 2.28, 2.34]}}}, "hydrogen's_vibrations_in_r²SCAN": {"moving_atoms_with_all_others_held": ["H212"], "harmonic_modes_per_cm": {"start": [1057, 1208, 3376], "top": ["753i", 1175, 1331], "end": [595, 803, 2182]}, "zero_point_energy_to_add_eV": {"barrier": {"H": -0.194, "D": -0.137}, "reverse_barrier": {"H": -0.067, "D": -0.047}, "reaction_energy": {"H": -0.128, "D": -0.09}}}, "rates": {"about": "Estimates as (kT/h) exp(−barrier/kT), with any zero-point term above, and with no entropy or tunnelling. They are for atoms that already lie as at that end, so the supply of a reactant isn't in them. A barrier under 0.15 eV has none, nor has a path with no top between its ends, or an end that is held or that lies over a dip. The isotope ratio is from the harmonic partition functions of the modes above. An error of 0.1 eV is a factor of 18 at 125 °C, and of 6 at 400 °C.", "forward at 125 °C": {"log10_per_second": {"HSE06": 9.7, "HISS": 10.3, "r²SCAN": 10.1, "r²SCAN+rVV10": 9.9, "RPBE": 7.4}, "spread_in_decades": 2.9, "rate_over_that_with_D_for_every_moving_H": 5.3}, "forward at 400 °C": {"log10_per_second": {"HSE06": 11.2, "HISS": 11.6, "r²SCAN": 11.5, "r²SCAN+rVV10": 11.4, "RPBE": 9.9}, "spread_in_decades": 1.7, "rate_over_that_with_D_for_every_moving_H": 2.8}, "reverse at 125 °C": {"log10_per_second": {"HSE06": 3.4, "HISS": 1.4, "r²SCAN": 2.9, "r²SCAN+rVV10": 3.0, "RPBE": 4.5}, "spread_in_decades": 3.1, "rate_over_that_with_D_for_every_moving_H": 2.0}, "reverse at 400 °C": {"log10_per_second": {"HSE06": 7.5, "HISS": 6.3, "r²SCAN": 7.2, "r²SCAN+rVV10": 7.3, "RPBE": 8.2}, "spread_in_decades": 1.9, "rate_over_that_with_D_for_every_moving_H": 1.7}}, "electrons_in_HSE06": {"gap of Si₀.₅Ge₀.₅, eV": 0.74, "start": {"iao_charges": {"N209": -0.69, "H210": 0.33, "H211": 0.33, "H212": 0.34, "Si99": 0.4, "Si98": 0.68}}, "top": {"iao_charges": {"N209": -0.78, "H210": 0.32, "H211": 0.33, "H212": 0.16, "Si99": 0.35, "Si98": 0.92}, "localised orbitals over the valence edge of Si₀.₅Ge₀.₅": [{"eV": -0.56, "spin": "both", "filling": 1.0, "largest_shares": {"Si99": 0.2, "H212": 0.17, "N209": 0.09, "Si92": 0.06}}]}, "end": {"iao_charges": {"N209": -0.93, "H210": 0.31, "H211": 0.31, "H212": -0.14, "Si99": 0.7, "Si98": 0.96}}}, "ends_in_HSE06": {"start": [{"atom": "N209", "bonds_angstrom": {"H212": 1.016, "H211": 1.018, "H210": 1.025, "Si98": 1.934}, "bond_angles_degrees": [105.4, 106.1, 108.1, 108.7, 113.9, 114.2]}, {"atom": "H210", "bonds_angstrom": {"N209": 1.025}}, {"atom": "H211", "bonds_angstrom": {"N209": 1.018}}, {"atom": "H212", "bonds_angstrom": {"N209": 1.016}}, {"atom": "Si99", "bonds_angstrom": {"O190": 1.694, "Si92": 2.326, "Ge91": 2.37}, "bond_angles_degrees": [105.1, 106.2, 113.1]}, {"atom": "Si98", "bonds_angstrom": {"O203": 1.735, "N209": 1.934, "Si90": 2.312, "Ge95": 2.34}, "bond_angles_degrees": [85.8, 86.8, 100.8, 108.6, 115.1, 136.4]}], "end": [{"atom": "N209", "bonds_angstrom": {"H210": 1.004, "H211": 1.01, "Si98": 1.709}, "bond_angles_degrees": [110.2, 117.2, 123.1]}, {"atom": "H210", "bonds_angstrom": {"N209": 1.004}}, {"atom": "H211", "bonds_angstrom": {"N209": 1.01}}, {"atom": "H212", "bonds_angstrom": {"Si99": 1.48}}, {"atom": "Si99", "bonds_angstrom": {"H212": 1.48, "O190": 1.641, "Si92": 2.322, "Ge91": 2.333}, "bond_angles_degrees": [98.9, 99.8, 107.1, 113.5, 115.6, 118.3]}, {"atom": "Si98", "bonds_angstrom": {"O203": 1.651, "N209": 1.709, "Ge95": 2.305, "Si90": 2.332}, "bond_angles_degrees": [100.1, 102.3, 104.9, 110.6, 117.1, 118.7]}]}, "near_atoms_in_HSE06_angstrom": {"start": {"H212": [-0.51, -0.39, 1.2], "N209": [0.49, -0.56, 1.12], "Si99": [-0.97, 0.96, -0.98], "H210": [0.94, 0.29, 1.49], "H211": [0.72, -1.34, 1.73], "Si98": [1.11, -0.75, -0.7], "O190": [-1.69, 1.47, 0.46], "O108": [-0.7, -2.81, -0.47], "Si90": [0.03, -2.37, -1.94], "O200": [1.83, 2.0, 1.82], "Si92": [-0.18, 2.71, -2.29], "Ge91": [-2.72, -0.05, -2.22], "Ge95": [2.73, 0.27, -2.05], "O203": [2.41, -1.68, -0.02], "Si105": [2.44, 3.02, 0.65], "O166": [-1.3, -0.58, 3.75], "Si131": [-3.04, 2.08, 1.11], "Si81": [-1.37, -1.39, -3.6], "Ge84": [1.3, 1.43, -3.63], "O157": [0.31, -2.59, 3.32], "O183": [0.16, 1.7, 3.78], "O188": [2.75, -2.27, 2.48], "Si117": [1.67, 2.18, 3.44], "Si123": [3.5, -2.13, 1.06], "Si124": [-1.15, -2.2, 3.93], "Si126": [-0.56, 0.55, 4.65], "O177": [-2.28, -2.92, 3.05], "Si127": [1.81, -3.16, 3.45], "O152": [4.7, -1.05, 1.26], "O196": [-3.64, 3.35, 0.29], "O198": [2.66, 1.22, 4.25], "Si85": [4.0, -1.31, -3.41]}, "top, those over 0.1 Å from the start": {"H212": [0.0, 0.0, 0.0], "N209": [0.89, -0.61, 0.63], "Si99": [-1.15, 1.07, -0.86], "H210": [1.38, 0.13, 1.14], "H211": [0.53, -1.31, 1.27], "Si98": [1.68, -1.24, -0.86], "O190": [-1.81, 1.75, 0.51], "Si90": [0.06, -2.47, -1.97], "Ge95": [2.86, 0.27, -2.11], "O203": [2.85, -2.19, -0.23], "Si131": [-3.16, 2.17, 1.24], "O157": [0.32, -2.48, 3.18], "O188": [2.8, -2.32, 2.41], "Si123": [3.74, -2.32, 1.11], "Si124": [-1.13, -2.13, 3.85], "O196": [-3.83, 3.42, 0.45], "Si85": [4.08, -1.33, -3.47]}, "end, those over 0.1 Å from the start": {"H212": [-0.2, 0.19, -0.9], "N209": [1.14, -0.57, 0.84], "Si99": [-1.29, 1.18, -1.03], "H210": [0.73, 0.34, 0.97], "H211": [0.73, -1.23, 1.5], "Si98": [1.61, -1.17, -0.68], "O190": [-1.76, 1.58, 0.49], "O200": [1.78, 2.11, 1.84], "Ge91": [-2.82, -0.07, -2.27], "O203": [2.76, -2.27, -0.22], "Si131": [-3.12, 2.11, 1.19], "O157": [0.36, -2.49, 3.21], "O188": [2.88, -2.41, 2.47], "Si123": [3.7, -2.32, 1.1], "Si124": [-1.1, -2.14, 3.85]}}, "other_routes_in_r²SCAN": ["Its top lies 0.00 eV over the given one's, and in it Si99–N209 also breaks."], "run_times": ["r²SCAN relaxation in our DFT code (208 atoms): 57 s on 16 vCPUs (AMD EPYC).", "r²SCAN single point with a search for lower states in our DFT code, 5 runs (207 to 211 atoms): 113 to 240 s each on 16 vCPUs (AMD EPYC, Intel Xeon).", "sketches of the reaction's routes from a model of springs: 5 s on 2 vCPUs (Intel Xeon).", "searches for saddles and their ends with a learned potential, and not DFT (211 atoms): 87 s on one shared H100.", "r²SCAN single point in our DFT code, 4 runs (211 atoms): 32 to 66 s each on 16 vCPUs (AMD EPYC, Intel Xeon, Intel Xeon 6975P-C).", "r²SCAN relaxation of a reaction's end in our DFT code, 9 runs (207 to 211 atoms): 97 to 590 s each on 16 vCPUs (AMD EPYC, Intel Xeon, Intel Xeon 6975P-C).", "search of the reaction's routes with the learned potential PET-MAD (211 atoms): 682 s on 16 vCPUs (AMD EPYC).", "r²SCAN elastic band in our DFT code, 2 runs (211 atoms): 722 to 1,113 s each on 16 vCPUs (AMD EPYC, Intel Xeon).", "HSE06 relaxation in our DFT code (208 atoms): 292 s on 16 vCPUs (AMD EPYC).", "HSE06 single point with a search for lower states in our DFT code (208 atoms): 31 s on one H200.", "HSE06 relaxation of a reaction's end in our DFT code, 2 runs (211 atoms): 458 to 617 s each on 16 vCPUs (Intel Xeon, Intel Xeon Platinum 8488C).", "HSE06 elastic band in our DFT code (211 atoms): 2,365 s on 32 vCPUs (Intel Xeon).", "HSE06 single point with a search for lower states in our DFT code, 3 runs (211 atoms): 452 to 1,275 s each on 32 vCPUs (AMD EPYC, Intel Xeon).", "HSE06 relaxation of a reaction's end in our DFT code (207 atoms): 15 s on one H100.", "HSE06 single point with a search for lower states in our DFT code (207 atoms): 33 s on one H100.", "HISS single point with a search for lower states in our DFT code, 3 runs (211 atoms): 506 to 718 s each on 32 vCPUs (AMD EPYC).", "HISS single point with a search for lower states in our DFT code, 2 runs (207 to 208 atoms): 47 to 64 s each on one H100.", "RPBE single point with a search for lower states in our DFT code, 5 runs (207 to 211 atoms): 84 to 195 s each on 16 vCPUs (AMD EPYC, Intel Xeon).", "r²SCAN+rVV10 single point with a search for lower states in our DFT code, 5 runs (207 to 211 atoms): 98 to 339 s each on 16 vCPUs (AMD EPYC, Intel Xeon).", "r²SCAN displacements of hydrogen in our DFT code, 3 runs (211 atoms): 195 to 433 s each on 16 vCPUs (Intel Xeon)."]}